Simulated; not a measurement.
{"formula": "CsRbAt2O6", "space_group": "Pm", "property": "refractive index and optical absorption", "method": {"name": "r²SCAN with spin–orbit coupling, by independent particles, with the shift that would give HSE06's gap without the coupling, and without excitons, local fields or phonons", "program": "dft", "known_error": "In our tests it missed 15 measured gaps of compounds of Tl, Pb or Bi by 0.4 eV on average, mostly too low, and eight refractive indices were 4% too high."}, "notes": ["Each transition is smeared by 0.1 eV, which limits how well an onset is placed.", "The remaining notes are on the crystal's structure and ground state.", "Nearly all the compounds of At from which the hull is built are copies of like elements' compounds, so a missing competing phase is likelier than usual.", "Spin–orbit coupling, left out unless a result names it, is strong in At. In our r²SCAN tests it raised four astatides' formation energies by 0.2 eV per At atom, lowered KAtF₄'s by as much, and narrowed the astatides' gaps by up to 0.9 eV.", "The gap in r²SCAN is typically 20 to 30% too narrow, by our tests.", "With spin–orbit coupling a gap in r²SCAN is usually too narrow, so it needn't be nearer the real one than the gap without."], "values": {"refractive_index_at_long_wavelengths": 2.21, "electronic_permittivity": 4.89, "refractive_index_at_589_nm": 2.41, "refractive_index_at_589_nm_by_polarisation": {"along c": 2.27, "along a": 2.42, "along b": 2.52}, "birefringence_at_long_wavelengths": 0.172, "birefringence_at_589_nm": 0.249, "abbe_number": null, "onset_of_direct_absorption_at_1_per_μm_eV": 1.86, "onset_above_band_gap_eV": 0.0, "onset_of_direct_absorption_at_10_per_μm_eV": 3.02, "direct_absorption_at_589_nm_per_μm": 2.9, "efficiency_of_an_ideal_solar_cell_0.5_μm_thick_by_direct_absorption_percent": 24.6}, "structure": {"cell": {"a": 4.498, "b": 6.427, "c": 6.428, "beta": 90.2}, "sites": [["Cs", "1a", 0, 0, 0], ["Rb", "1b", -0.0016, 0.5, 0.5039], ["At", "1a", 0.5155, 0, 0.5132], ["At", "1b", 0.4831, 0.5, 0.0158], ["O", "1a", 0.9482, 0, 0.4903], ["O", "1b", 0.0508, 0.5, 0.988], ["O", "2c", 0.4948, 0.2286, 0.7118], ["O", "2c", 0.5034, 0.277, 0.2197]], "relaxed_in": "r²SCAN", "starting_structure": "a guess, made by putting other elements into another crystal's structure, with its cell estimated from like compounds, by learned potentials and a fit to DFT's volumes"}, "ground_state": {"method": "r²SCAN", "program": "dft", "energy_above_hull_meV_per_atom": 4, "magnetic_order": "none"}, "notes_on_the_results": {"notes": ["Every transition is moved up by 0.53 eV, which without the coupling would make the least direct gap 2.80 eV, as in HSE06. The coupling narrows r²SCAN's least direct gap by 0.94 eV, to 1.33 eV, which the shift makes 1.86 eV. It narrows r²SCAN's band gap by 0.94 eV, and the same change turns the 2.80 eV in HSE06 into 1.86 eV.", "The polarisations' onsets lie close together: their spread, from where one reaches 1 per μm to where all do, is 0.05 eV.", "Up to 9 eV, the mean ε₂, smoothed by 0.1 eV, has a peak of 4.5 at 5.2 eV.", "Light of 589 nm lies above the direct gap, so the index there is the real part of a complex one, which we haven't tested and which can change fast with the wavelength. The mean index doesn't rise from 656 nm to 486, where it is 2.45 and 2.44, so it has no Abbe number.", "Sunlight (AM1.5G) offers 18.1 mA/cm² above the band gap of 1.86 eV, of which a film 500 nm thick on a mirror, with no reflection at its front, absorbs 17.2. With only the radiative loss of a perfect absorber with that gap, a film's efficiency would be 24.6%.", "Without the coupling, by the same functional and shift, absorption would reach 1 per μm at 2.87 eV, which is 0.07 eV above its band gap of 2.80 eV; the spread between polarisations would be 0.20 eV; the index at 589 nm would be 2.27; the Abbe number would be 10.8; a film's efficiency would be 6.1%."]}, "run_times": {"this_property": ["r²SCAN single point (10 atoms, 48 k-points): 17 s on 4 vCPUs (Intel Xeon).", "HSE06 single point with band energies (10 atoms, 54 k-points, bands at 1 k-point): 52 s on 16 vCPUs (Intel Xeon).", "r²SCAN+SOC single point with band energies (10 atoms, 48 k-points, with a search for the band edges over many further k-points): 4.1 min on 16 vCPUs (Intel Xeon).", "r²SCAN+SOC single point with independent-particle optics (10 atoms, 90 k-points, 2,430-point k-mesh for the optics, 74 empty bands): 61 min on 16 vCPUs (Intel Xeon).", "r²SCAN single point with independent-particle optics (10 atoms, 90 k-points, 2,430-point k-mesh for the optics, 37 empty bands): 7.5 min on 16 vCPUs (Intel Xeon).", "r²SCAN single point with independent-particle optics (10 atoms, 90 k-points, 37 empty bands, k·p interpolation between the k-points): 12 min on 4 vCPUs (Intel Xeon).", "Together these used 20 vCPU-hours."]}}